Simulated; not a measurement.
{"series": "Loss of NEtMe from MH3(NEtMe) as a radical, in the gas", "what_changes": "the central atom, M", "about": "These values are gathered from the members' own records, and the series may have further members that aren't given here. A pair of members is compared in the methods that have both. The methods disagree on it if two put it in opposite orders, each by more than any stated margin, and it's otherwise too close to tell if one is within that margin. Signs are counted likewise. A percentage is null where the mean size is within the margin. Agreement between methods doesn't show that they're right.", "quantities": [{"quantity": "the reaction's enthalpy at 298 K, in kJ/mol", "methods_and_checks": ["Single points, in Gaussian bases, on PBE0-D3(BJ) structures, with shared vibrational and spin–orbit terms. CCSD(T) is in a triple-zeta basis, with MP2's correction to quadruple zeta. A member may never have been made. The check that follows covers only the members that are marked as within it. On 36 measured main-group bond enthalpies (nearly all to H, halogens or alkyls, and none of them to Ga or In), ωB97M-V is off by a mean of 10 kJ/mol (3.1%), and passes the marks that were set beforehand."], "members": [{"member": "SiH3(NEtMe)", "ωB97M-V": 374.5, "PBE0-D3(BJ)": 351.4, "r²SCAN-D4": 335.3, "ωB97M(2)": 377.7, "CCSD(T)": 372.8}, {"member": "GeH3(NEtMe)", "ωB97M-V": 288.6, "PBE0-D3(BJ)": 278.5, "r²SCAN-D4": 263.5, "ωB97M(2)": 301.0, "CCSD(T)": 299.7}, {"member": "SnH3(NEtMe)", "ωB97M-V": 247.2, "PBE0-D3(BJ)": 235.4, "r²SCAN-D4": 221.4, "ωB97M(2)": 256.8, "CCSD(T)": 256.1}], "agreement": {"margin": 4.0, "all methods": {"on_each_member's_sign": {"agree": 3, "disagree": 0}, "on_each_pair's_order": {"agree": 3, "disagree": 0}}, "PBE0-D3(BJ) against ωB97M-V": {"on_each_member's_sign": {"agree": 3, "disagree": 0}, "on_each_pair's_order": {"agree": 3, "disagree": 0}, "mean_difference": -15.0, "mean_absolute_difference_as_percent_of_the_mean_size": 4.9, "mean_absolute_difference_in_changes_between_members_as_percent_of_their_mean_size": 10.2}, "r²SCAN-D4 against ωB97M-V": {"on_each_member's_sign": {"agree": 3, "disagree": 0}, "on_each_pair's_order": {"agree": 3, "disagree": 0}, "mean_difference": -30.0, "mean_absolute_difference_as_percent_of_the_mean_size": 9.9, "mean_absolute_difference_in_changes_between_members_as_percent_of_their_mean_size": 11.1}, "ωB97M(2) against ωB97M-V": {"on_each_member's_sign": {"agree": 3, "disagree": 0}, "on_each_pair's_order": {"agree": 3, "disagree": 0}, "mean_difference": 8.4, "mean_absolute_difference_as_percent_of_the_mean_size": 2.8, "mean_absolute_difference_in_changes_between_members_as_percent_of_their_mean_size": 7.2}, "CCSD(T) against ωB97M-V": {"on_each_member's_sign": {"agree": 3, "disagree": 0}, "on_each_pair's_order": {"agree": 3, "disagree": 0}, "mean_difference": 6.1, "mean_absolute_difference_as_percent_of_the_mean_size": 2.4, "mean_absolute_difference_in_changes_between_members_as_percent_of_their_mean_size": 10.1}}}, {"quantity": "the length of the bond that breaks, in Å", "methods_and_checks": ["Relaxed in PBE0-D3(BJ), in the DFT code. On 33 measured gas-phase bond lengths, PBE0-D3(BJ) is off by a mean of 0.009 Å (0.5%), and passes the marks that were set beforehand."], "members": [{"member": "SiH3(NEtMe)", "PBE0-D3(BJ)": 1.716}, {"member": "GeH3(NEtMe)", "PBE0-D3(BJ)": 1.836}, {"member": "SnH3(NEtMe)", "PBE0-D3(BJ)": 2.04}]}]}